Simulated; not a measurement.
{"formula": "RhAu3Zn4", "space_group": "P4/mmm", "property": "Bader charges", "method": {"name": "r²SCAN, with Bader's analysis of the density", "program": "our DFT code", "known_error": "In our tests on over 100 crystals, our DFT code's and VASP's mean charges of an element differed by 0.01 e in the median, and by about 0.3 e at most, in perchlorates, where our DFT code's match a calculation with all the electrons."}, "notes": ["Sites are numbered by element in the order of the structure's list, and are given only where an element's atoms differ by 0.05 e or more.", "A Bader charge is not an oxidation state: in a salt it's usually smaller, and in an alloy it also counts how the atoms share the space.", "Our own script averages the atoms' charges, and gives any maximum of the density on a bond between two like atoms of a non-metal or metalloid to those atoms.", "Electrons between the atoms, as in an electride, count as an atom's unless the density has a maximum there.", "The values leave out spin–orbit coupling."], "structure": {"cell": {"a": 3.1, "c": 12.489}, "sites": [["Rh", "1a", 0, 0, 0], ["Au", "1b", 0, 0, 0.5], ["Au", "2g", 0, 0, 0.2405], ["Zn", "2h", 0.5, 0.5, 0.1107], ["Zn", "2h", 0.5, 0.5, 0.3705]], "relaxed_in": "r²SCAN", "starting_structure": "a calculated one from the Alexandria database"}, "values": {"mean_charges_e": {"Rh": -0.52, "Au": -0.6, "Zn": 0.58}, "charges_of_unlike_sites_e": {"Zn1": 0.54, "Zn2": 0.63}, "mean_basin_volumes_Å3": {"Rh": 16.6, "Au": 19.7, "Zn": 11.1}}, "ground_state": {"method": "r²SCAN", "program": "our DFT code", "energy_above_hull_meV_per_atom": 23, "magnetic_order": "none"}, "run_times": {"this_property": ["Our DFT code, r²SCAN single point with Bader charges (8 atoms, 726 k-points): 27 s on 4 vCPUs (AMD EPYC)."]}}